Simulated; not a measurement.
{"property": "adsorption energy", "adsorbate": "GaEt3", "adsorbate_name": "triethylgallium", "adsorbate_formula": "C6H15Ga", "surface": "bare Pd(111)", "series": ["Adsorption of GaEt3 on the close-packed faces of bare metals, changing the metal"], "definition": "The energy of the slab with one adsorbate, less those of the relaxed clean slab and the free adsorbate, so that a negative one means binding. It has no zero-point, thermal or spin–orbit term.", "method": "Plane-wave PAW DFT, with a dipole correction and Gaussian smearing of 0.2 eV, extrapolated to none. r²SCAN+rVV10 relaxed the slabs at a cutoff of 570 eV with a shifted 2×2 mesh, and their energies are single points with a shifted 3×3 mesh. rev-vdW-DF2 and vdW-DF2 each relaxed the lowest structure and its references again, with no search of its own (so a looser form may be lower in it) and with the slab scaled to its own lattice, at 510 eV (570 for vdW-DF2). The free adsorbate is in a box, at Γ with 0.01 eV of smearing, relaxed from a conformer that the learned potential OrbMol chose. The DFT code's cutoffs are the middle of a smooth edge, and its single points have its search for lower electronic states. The slab's runs have no spin, though r²SCAN+rVV10 would lower the clean one's free energy at this smearing by 0.43 eV by making it magnetic, which is probably an artefact.", "slab": "The slab was cut from the bulk crystal, with 4 atomic layers. The lowest 2 are held at the bulk's places. Its cell has 64 Pd, and one adsorbate on one side, which is 0.95 per nm².", "search": "The learned potential PET-MAD with D3 and another learned potential proposed poses from 240 starts and 48 further moves. DFT took a few steps in 20 trials, and went on to relax 7. The search was for the whole molecule, and didn't look for its reactions, whose products may lie much lower. Starts were put in contact, so a barrier may lie between the gas and a structure here.", "known_errors": "Against 16 measured energies of NH₃ and small organic molecules on Cu, Ag, Au and Pt, r²SCAN+rVV10 failed our check. It missed them by 0.22 eV on average (31% of their mean), always binding too strongly, and changes between like cases by 0.22 eV (42%). The other methods' errors in the energies were 11% in rev-vdW-DF2, 34% in vdW-DF2 and 55% in RPBE (4 cases). None of those adsorbates had Ga. Against the RPA on its own structures, on Cu, Ru, Mo and TiN, r²SCAN+rVV10 bound molecules more strongly by 0.42 eV on average (44%, in 38 cases), and atoms and radicals by 0.45 eV (12%, in 17). rev-vdW-DF2 did so by 21% and 13%. In 70 random cases, two searches that were at least as thorough as this one differed by over 0.05 eV in five (by up to 1.2 eV, or about 50%), and in a sixth only one of them found a minimum with the molecule whole. So a lower structure is missed in a few per cent or more. In 25 cases, 1.3 to 2 times the area moved the energy by 0.02 eV on average (1%), and 0.19 at most. On ten metallic faces two more held layers moved CO's and O's energies by 0.06 eV on average (2%), and by 0.13 at most.", "adsorption_energy_eV": {"r²SCAN+rVV10": -1.69, "rev-vdW-DF2": -1.27, "vdW-DF2": -0.93}, "agreement": "The 3 functionals agree on the sign. They span 0.76 eV, or 45% of r²SCAN+rVV10's value.", "lower_product_from_another_start": {"about": "So in r²SCAN+rVV10 the whole adsorbate is at best metastable. The barrier to this wasn't calculated and may be high, and other products may lie lower.", "binding": "It is split into C2H5Ga (bonded to the surface's Pd) and 2 × C2H5 (bonded to the surface's Pd). Within the adsorbate 2 Ga–C bonds opened.", "energy_from_the_same_zero_eV": {"r²SCAN+rVV10": -3.62, "rev-vdW-DF2": -3.16, "vdW-DF2": -2.44}}, "log10_of_the_desorption_rate_per_s": {"about": "Only an estimate, which takes the binding energy for the barrier. Its prefactor of 1e16 per second is assumed, and could be off by two or three powers of ten. Each 0.1 eV of error in the energy is about another, and r²SCAN+rVV10 mostly binds too strongly, so the true rate is probably higher, and may lie outside the range. A reaction may come first.", "150 °C": {"r²SCAN+rVV10": -4, "range_over_the_functionals": [-4, 5]}, "300 °C": {"r²SCAN+rVV10": 1, "range_over_the_functionals": [1, 8]}}, "in_r²SCAN+rVV10": {"geometry": {"about": "A bond here is a distance within 0.4 Å of the sum of two covalent radii, or 0.3 Å with H.", "binding": "Its Ga is bonded to 1 Pd of the surface.", "bonds_to_the_surface": {"adsorbate Ga (which had bonds to 3 C) to surface Pd": {"ang": [2.6], "bond_index_ICOBI": [0.29]}}, "height_of_its_lowest_Ga_over_the_outermost_Pd_ang": 2.59, "its_most_changed_bonds_free_and_adsorbed_ang": {"Ga–C": [[1.971, 2.003], [1.971, 2.003], [1.971, 2.002]], "C–H": [[1.097, 1.115], [1.097, 1.114], [1.097, 1.114], [1.092, 1.108]]}, "angles_free_and_adsorbed_deg": {"at its bonded Ga": [[119.9, 120.0, 120.0], [116.7, 117.1, 117.1]]}, "largest_move_in_the_slab_but_for_H_ang": {"Pd": 0.03}, "shortest_distance_to_its_periodic_images_ang": 4.26}, "parts_of_the_energy_eV": {"straining_the_slab": 0.01, "straining_the_adsorbate": 0.25, "between_its_periodic_images_without_the_slab": -0.01, "joining_the_two_in_those_shapes": -1.94}, "rVV10's_term_within_the_whole_eV": -0.82, "bader_charges_e": {"net_on_the_adsorbate's_atoms": -0.03, "at_its_closest_bonds_before_and_after": {"adsorbate Ga (which had bonds to 3 C)": [1.26, 1.21], "surface Pd": [-0.03, -0.15]}}, "dipole_of_the_free_adsorbate_debye": 0.01, "work_function_clean_and_covered_eV": [5.33, 4.81], "d_band_centre_of_the_clean_site_from_the_fermi_level_eV": {"Pd": -1.82}, "structure": {"about": "In Å, from the slab's nearest atom, with z along the outward normal.", "cell_ang": [[11.004, 0.0, 0.0], [-5.502, 9.529, 0.0], [0.0, 0.0, 28.0]], "adsorbate": ["Ga 1.34 -2.38 2.57", "C 3.52 -0.42 3.06", "C 3.25 -1.91 2.92", "H 4.58 -0.18 3.16", "H 3.16 0.15 2.18", "H 3.00 0.01 3.92", "H 3.54 -2.44 3.84", "H 3.93 -2.35 2.15", "C -1.45 -1.48 3.06", "C -0.02 -0.95 2.92", "H -1.55 -2.14 3.93", "H -2.19 -0.68 3.16", "H -1.75 -2.08 2.19", "H 0.01 -0.15 2.14", "H 0.29 -0.43 3.83", "C 1.96 -5.24 3.06", "C 0.79 -4.27 2.92", "H 2.64 -5.19 2.19", "H 2.58 -4.99 3.93", "H 1.65 -6.28 3.15", "H 0.18 -4.26 3.83", "H 0.08 -4.64 2.14"], "nearest_atoms_of_the_slab": ["Pd 0.00 0.00 0.00", "Pd 0.00 -4.76 0.00", "Pd 4.12 -2.38 0.00", "Pd 2.75 0.01 -0.03", "Pd 2.76 -4.77 -0.03", "Pd -1.39 -2.38 -0.03", "Pd 1.37 -2.38 -0.03", "Pd -2.76 0.00 -0.03", "Pd 1.38 -7.15 -0.03", "Pd 5.50 0.01 -0.03", "Pd -4.13 -2.38 -0.03", "Pd 4.12 2.39 -0.03", "Pd 4.13 -7.15 -0.03", "Pd -2.76 -4.77 -0.03", "Pd 1.37 2.39 -0.03", "Pd 5.50 -4.77 -0.02"]}}, "as_the_other_functionals_relaxed_it": {"rev-vdW-DF2": {"lattice_longer_by_percent": 0.6, "bond_from_its_Ga_to_Pd_ang": 2.68}, "vdW-DF2": {"lattice_longer_by_percent": 5.1, "binding": "Its Ga is near enough to the surface's Pd for a long or partial bond.", "distance_from_its_Ga_to_Pd_ang": 3.14}}, "orbital_levels_from_the_vacuum_eV": {"about": "An empty level within 1.2 eV of the vacuum is left out.", "r²SCAN+rVV10": {"free_adsorbate": {"highest_filled": -5.84}}}, "runs_below": "They are those on the slab with its adsorbate, and any that ran out of memory. The references' had like inputs, and are left out with their warnings. The first steps were stopped after six on purpose, which the DFT code can call a failure.", "run_times": ["relaxations with a learned potential, and not DFT (86 atoms): 17 s on one shared H100.", "search for poses with the learned potential PET-MAD-S 1.6.0 and D3 (86 atoms): 1,161 s on 16 vCPUs (AMD EPYC).", "r²SCAN+rVV10 first steps from several poses in the DFT code, 6 runs (86 atoms): 520 to 3,612 s each on 8 vCPUs (AMD EPYC, Intel Xeon).", "r²SCAN+rVV10 relaxation, 6 runs (86 atoms): 125 to 5,032 s each on 8 vCPUs (AMD EPYC, Intel Xeon).", "r²SCAN+rVV10 single point, 2 runs (86 atoms): 620 to 1,228 s each on 8 vCPUs (AMD EPYC, Intel Xeon).", "rev-vdW-DF2 relaxation, 2 runs (86 atoms): 169 to 350 s each on 8 vCPUs (AMD EPYC).", "rev-vdW-DF2 single point, 2 runs (86 atoms): 116 to 256 s each on 8 vCPUs (AMD EPYC, Intel Xeon).", "vdW-DF2 relaxation, 2 runs (86 atoms): 440 to 580 s each on 8 vCPUs (AMD EPYC).", "vdW-DF2 single point, 2 runs (86 atoms): 71 to 99 s each on 16 vCPUs (AMD EPYC, Intel Xeon)."]}